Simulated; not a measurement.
{"formula": "ZrMo4", "space_group": "I4/m", "property": "relaxed structure and formation energy", "method": {"name": "r²SCAN", "program": "dft", "known_error": "On alloys and other crystals with few anions or none in our tests, it missed measured formation enthalpies by 0.05 eV per atom and volumes by 1.5% on average. Its competing phases and elements may have used any of our builds. Put on one zero, their energies agreed within 0.13 meV per atom in nine of ten, but about one magnetic run in fifty ended in another state."}, "notes": ["A learned potential took the relaxation's first steps, and DFT finished it. No distortion of lower symmetry was looked for, except any that an order of spins or orbitals brings, so the crystal may be unstable against one.", "The hull is built from a list of measured and predicted phases of these elements, in the same method. Most of those were relaxed by a learned potential and then loosely by DFT, which in a few left the potential's cell as it was.", "In our tests the cohesive energies of 22 transition metals missed by 0.4 eV per atom on average, and a compound carries its elements' errors in proportion.", "The states at the Fermi level are averaged over about 0.1 eV.", "The formation energy is relative to ω-Zr (lower in r²SCAN than its usual form) and bcc Mo.", "Our list of phases has no other structure of this formula, so none was compared."], "values": {"formation_energy_eV_per_atom": -0.006, "energy_above_hull_meV_per_atom": 72, "cohesive_energy_eV_per_atom": 5.65, "band_gap_eV": 0.0, "states_at_fermi_level_per_eV_per_atom": 0.53, "unenhanced_sommerfeld_coefficient_mJ_per_K2_per_mol_of_atoms": 1.25, "density_g_per_cm3": 9.46, "volume_Å3_per_atom": 16.67, "magnetic_order": "none", "dimensions_of_bonding": 3, "is_polar": false, "nearest_neighbours_Å": {"Mo–Mo": 2.73, "Zr–Mo": 2.84}, "neighbours": {"Zr": "12 Mo (8 at 2.84 and 4 at 3.19 Å) and 2 Zr at 3.19 Å", "Mo": "11 Mo at 2.73 to 3.33 Å and 3 Zr (2 at 2.84 and 1 at 3.19 Å)"}, "lowest_mixture_of_other_formulas": [{"formula": "ZrMo2", "space_group": "Fd-3m", "share_of_atoms": 0.6, "formation_energy_eV_per_atom": -0.13, "structure_is_from": "the Materials Project"}, {"formula": "Mo", "share_of_atoms": 0.4}], "energy_above_that_mixture_meV_per_atom": 72}, "structure": {"cell": {"a": 7.224, "c": 3.194}, "sites": [["Zr", "2a", 0, 0, 0], ["Mo", "8h", 0.1906, 0.3976, 0]], "relaxed_in": "r²SCAN", "before_relaxation": {"source": "a calculated one from the Alexandria database", "space_group": "I4/m", "cell": {"a": 7.253, "c": 3.204}, "sites": [["Zr", "2a", 0, 0, 0], ["Mo", "8h", 0.191, 0.3979, 0]]}}, "notes_on_the_results": {"notes": ["No lower state came from starting with parallel spins."]}, "run_times": {"relaxation_and_ground_state": ["The learned potential PET-MAD, first guess at the structure, which DFT may not use (5 atoms): 10 s on 4 vCPUs (AMD EPYC).", "r²SCAN single point, 5 runs (5 atoms): from 6 s (375 k-points, light settings) to 17 s (375 k-points, spin-polarised, light settings) on 4 vCPUs, summing to 57 s.", "r²SCAN relaxation (5 atoms, 648 k-points, 7 steps): 16 s on 4 vCPUs (AMD EPYC).", "r²SCAN relaxation (5 atoms, 1,029 k-points, 7 steps): 11 s on 16 vCPUs (AMD EPYC).", "r²SCAN single point with band energies (5 atoms, 648 k-points, bands at 409 k-points): 13 s on 4 vCPUs (AMD EPYC).", "Together these used 9.3 vCPU-minutes."]}}